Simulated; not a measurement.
{"formula": "La2Pd4Ge3Si", "space_group": "P-4m2", "property": "plasma frequency and Fermi velocity", "method": {"name": "r²SCAN", "program": "The DFT code and BoltzTraP2 26.3.1", "known_error": "In our tests on 28 metals, its plasma frequencies missed the measured ones by 13% in the median and were mostly too high, most of all in the magnets Fe and FeSn, at 1.7 and 2.6 times the measured."}, "notes": ["BoltzTraP2 interpolated the bands from 276 irreducible k-points. The sums over the Fermi surface are at 300 K, without spin–orbit coupling. The plasma frequency is Drude's, unscreened. All electrons are taken to have one mean free path λ, which isn't calculated. Correlations that make electrons heavier are left out."], "values": {"plasma_frequency_eV": 4.58, "rms_fermi_velocity_1e5_m_per_s": 5.37, "resistivity_times_mean_free_path_1e-16_ohm_m2": 13.1, "lowest_plasma_frequency_eV": 3.06, "highest_plasma_frequency_eV": 5.18, "resistivity_times_mean_free_path_along_best_axis_1e-16_ohm_m2": 10.5, "resistivity_times_mean_free_path_along_worst_axis_1e-16_ohm_m2": 26.8}, "structure": {"cell": {"a": 4.378, "c": 10.016}, "sites": [["La", "2g", 0, 0.5, 0.2548], ["Pd", "1a", 0, 0, 0], ["Pd", "1b", 0.5, 0.5, 0], ["Pd", "2g", 0, 0.5, 0.6179], ["Ge", "1c", 0.5, 0.5, 0.5], ["Ge", "2g", 0, 0.5, 0.8701], ["Si", "1d", 0, 0, 0.5]], "relaxed_in": "r²SCAN", "starting_structure": "a calculated one from the Alexandria database"}, "ground_state": {"method": "r²SCAN", "program": "dft", "energy_above_hull_meV_per_atom": 15, "magnetic_order": "none"}, "notes_on_the_results": {"notes": ["The plasma frequency is 5.18 eV in the ab plane and 3.06 along c, with a root mean square of 4.58. On their own k-mesh, these sums have 0.53 states per eV and atom at the Fermi level.", "The resistivity times λ is 10.5 × 10⁻¹⁶ Ω m² in the ab plane and 26.8 along c, with a harmonic mean of 13.1."]}, "run_times": {"this_property": ["r²SCAN single point with band energies (10 atoms, 256 k-points, bands at 50 k-points): 31 s on 4 vCPUs (AMD EPYC).", "r²SCAN single point with band energies, 4 runs (10 atoms, 256 k-points): from 12 s (bands at 126 k-points) to 39 s (bands at 320 k-points) on 16 vCPUs (AMD EPYC), summing to 98 s.", "BoltzTraP2, band interpolation and Boltzmann transport, 3 runs (10 atoms, 7 bands): from 4 s (50 irreducible k-points) to 6 s (276 irreducible k-points) on 4 vCPUs (AMD EPYC), summing to 14 s.", "Together these used 29 vCPU-minutes."]}}